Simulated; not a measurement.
{"formula": "Ca3AlN3", "space_group": "P6_3/m", "property": "effective masses", "method": {"name": "r²SCAN without spin–orbit coupling or phonons, as the bare bands' conductivity masses, averaged over each edge's carriers at 300 K", "program": "The DFT code and BoltzTraP2 26.3.1", "known_error": "In our tests against HSE06 with spin–orbit coupling, r²SCAN's mean masses were 8% off for the electrons of 12 semiconductors and 13% off for the holes of nine, which were mostly too light."}, "notes": ["A carrier's mass is the harmonic mean over directions.", "The distance to the next band is the least at one k-point, among the states within 0.1 eV of the edge.", "The remaining notes are on the crystal's structure and ground state.", "The gap in r²SCAN is typically 20 to 30% too narrow, by our tests."], "caution": "The crystal's structure or ground state is in some doubt; see the notes after the results.", "values": {"electron_mass_mₑ": 0.28, "electron_masses_by_direction_mₑ": {"in the ab plane": 0.25, "along c": 0.37}, "electron_density_of_states_mass_mₑ": 0.27, "effective_density_of_conduction_states_at_300_K_per_cm3": 3.6e+18, "conduction_bottom_at": "Γ", "distance_to_the_next_conduction_band_eV": 1.38, "hole_mass_mₑ": 2.2, "hole_masses_by_direction_mₑ": {"in the ab plane": 3.2, "along c": 1.3}, "hole_density_of_states_mass_mₑ": 3.6, "effective_density_of_valence_states_at_300_K_per_cm3": 1.7e+20, "valence_top_at": "Γ", "distance_to_the_next_valence_band_eV": 0.03}, "structure": {"cell": {"a": 7.169, "c": 5.03}, "sites": [["Ca", "6h", 0.3517, 0.0715, 0.25], ["Al", "2c", "1/3", "2/3", 0.25], ["N", "6h", 0.0933, 0.6959, 0.25]], "relaxed_in": "r²SCAN", "starting_structure": "a guess, made by putting other elements into another crystal's structure, and relaxing or resizing it with learned potentials"}, "ground_state": {"method": "r²SCAN", "program": "dft", "energy_above_hull_meV_per_atom": 70, "magnetic_order": "none"}, "notes_on_the_results": {"notes": ["The remaining notes are on the crystal's structure and ground state.", "The crystal lies 70 meV per atom above another structure of this formula, one from the Materials Project in space group P2_1/c."]}, "run_times": {"this_property": ["r²SCAN single point with band energies, 2 runs (14 atoms, 80 k-points): 7 s (bands at 27 k-points) and 19 s (bands at 40 k-points) on 4 vCPUs (Intel Xeon).", "r²SCAN single point with band energies, 4 runs (14 atoms, 80 k-points): from 10 s (bands at 119 k-points) to 16 s (bands at 320 k-points) on 16 vCPUs (Intel Xeon), summing to 50 s.", "BoltzTraP2, band interpolation and Boltzmann transport (14 atoms, 7 bands, 408 irreducible k-points): 24 s on 4 vCPUs (AMD EPYC).", "Together these used 17 vCPU-minutes."]}}